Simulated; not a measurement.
{"formula": "Ca3Cu2Br8", "space_group": "C2/m", "property": "relaxed structure and formation energy", "method": {"name": "r²SCAN+rVV10", "program": "dft", "known_error": "On layered crystals in our tests, it missed measured formation enthalpies by 0.08 eV per atom and volumes by 1.9% on average. Its competing phases and elements may have used any of our builds. Put on one zero, their energies agreed within 0.13 meV per atom in nine of ten, but about one magnetic run in fifty ended in another state."}, "notes": ["A learned potential took the relaxation's first steps, and DFT finished it. No distortion of lower symmetry was looked for, except any that an order of spins or orbitals brings, so the crystal may be unstable against one.", "The hull is built from a list of measured and predicted phases of these elements, in the same method. Most of those were relaxed by a learned potential and then loosely by DFT, which in a few left the potential's cell as it was.", "In our tests the cohesive energies of 22 transition metals missed by 0.4 eV per atom on average, and a compound carries its elements' errors in proportion.", "A label such as Ca1 counts that element's sites, in the structure's order.", "The formation energy is relative to fcc Ca, fcc Cu and solid Br₂.", "Our list of phases has no other structure of this formula, so none was compared.", "r²SCAN binds monovalent Cu in halides too weakly against divalent Cu and the metal, by 0.3 to 0.5 eV for each Cu atom in our tests against measurement. So it makes the real CuCl, CuBr and CuI unstable, and halides with less Cu too stable.", "r²SCAN+rVV10 puts Cu's and Ag's filled d levels too high, so such a compound's gap is typically 1 to 2 eV too narrow, and can close."], "structure": {"cell": {"a": 13.583, "b": 8.284, "c": 7.151, "beta": 110.53}, "sites": [["Ca", "2a", 0, 0, 0], ["Ca", "4h", 0, 0.256, 0.5], ["Cu", "4i", 0.3976, 0, 0.9302], ["Br", "4i", 0.1244, 0, 0.7466], ["Br", "4i", 0.3709, 0, 0.2442], ["Br", "8j", 0.1275, 0.2513, 0.2509]], "relaxed_in": "r²SCAN+rVV10", "before_relaxation": {"source": "a calculated one from the Alexandria database", "space_group": "C2/m", "cell": {"a": 14.976, "b": 8.363, "c": 7.24, "beta": 108.75}, "sites": [["Ca", "2a", 0, 0, 0], ["Ca", "4h", 0, 0.2564, 0.5], ["Cu", "4i", 0.4063, 0, 0.9376], ["Br", "4i", 0.1112, 0, 0.7383], ["Br", "4i", 0.3813, 0, 0.2518], ["Br", "8j", 0.117, 0.2521, 0.2439]]}}, "values": {"formation_energy_eV_per_atom": -1.669, "energy_above_hull_meV_per_atom": 31, "cohesive_energy_eV_per_atom": 3.73, "band_gap_eV": 2.69, "gap_is_direct": false, "least_direct_gap_eV": 2.72, "density_g_per_cm3": 3.91, "volume_Å3_per_atom": 28.98, "magnetic_order": "none", "dimensions_of_bonding": 2, "is_polar": false, "nearest_neighbours_Å": {"Cu–Br": 2.39, "Ca–Br": 2.87}, "neighbours": {"Ca1": "6 Br (2 at 2.88 and 4 at 2.89 Å) [CaBr₆ octahedron]", "Ca2": "6 Br (2 at 2.87 and 4 at 2.89 Å) [CaBr₆ octahedron, angles 86 to 92°]", "Cu": "3 Br (2 at 2.39 and 1 at 2.40 Å) and 1 Cu at 2.61 Å [CuBr₃, with angles of 118 and 119°]", "Br1": "3 Ca (1 at 2.88 and 2 at 2.89 Å)", "Br2": "1 Cu at 2.40 Å and 2 Ca at 2.87 Å", "Br3": "1 Cu at 2.39 Å and 2 Ca at 2.89 Å"}, "lowest_mixture_of_other_formulas": [{"formula": "CaBr2", "space_group": "R-3m", "share_of_atoms": 0.692, "formation_energy_eV_per_atom": -2.298, "structure_is_from": "Alexandria"}, {"formula": "Cu3Br4", "space_group": "P-43m", "share_of_atoms": 0.269, "formation_energy_eV_per_atom": -0.405, "structure_is_from": "OQMD"}, {"formula": "Cu", "share_of_atoms": 0.038}], "energy_above_that_mixture_meV_per_atom": 31}, "notes_on_the_results": {"notes": ["Through its 6 Br, each Ca shares edges with 4 Ca, and corners with 4 Cu. Through its 3 Br, Cu shares corners with 6 Ca.", "The strongest bonds, judged by their lengths, form layers, and the shortest contact between those is Cu–Br at 3.48 Å.", "The CaBr₂ in the mixture lies 7 meV per atom below a measured form, which is in space group Pnnm (COD 4031227).", "No moments survive from a start with parallel spins.", "The band gap is indirect, from the zone-boundary point k = (1, 0, 0) to Γ. The least direct gap lies at Γ. Here k is in the reciprocal axes of the conventional cell."]}, "run_times": {"relaxation_and_ground_state": ["The learned potential PET-MAD, first guess at the structure, which DFT may not use (13 atoms): 15 s on 4 vCPUs (AMD EPYC).", "r²SCAN+rVV10 single point (13 atoms, 30 k-points, spin-polarised): 24 s on 4 vCPUs (Intel Xeon).", "r²SCAN+rVV10 relaxation, 2 runs (13 atoms): 8 s (120 k-points, 2 steps) and 12 s (30 k-points, 6 steps) on 16 vCPUs (Intel Xeon).", "r²SCAN+rVV10 single point with band energies (13 atoms, 30 k-points, bands at 61 k-points): 10 s on 16 vCPUs (Intel Xeon).", "r²SCAN+rVV10 single point with band energies (13 atoms, 30 k-points, bands at 11 k-points): 13 s on 4 vCPUs (Intel Xeon).", "Together these used 11 vCPU-minutes."]}}